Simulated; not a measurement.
{"formula": "Y3Ni4Ge4", "space_group": "Immm", "property": "relaxed structure and formation energy", "method": {"name": "r²SCAN", "program": "dft", "known_error": "On alloys and other crystals with few anions or none in our tests, it missed measured formation enthalpies by 0.05 eV per atom and volumes by 1.5% on average. Its competing phases and elements may have used any of our builds. Put on one zero, their energies agreed within 0.13 meV per atom in nine of ten, but about one magnetic run in fifty ended in another state."}, "notes": ["A learned potential took the relaxation's first steps, and DFT finished it. No distortion of lower symmetry was looked for, except any that an order of spins or orbitals brings, so the crystal may be unstable against one.", "The hull is built from a list of measured and predicted phases of these elements, in the same method. Most of those were relaxed by a learned potential and then loosely by DFT, which in a few left the potential's cell as it was.", "In our tests the cohesive energies of 22 transition metals missed by 0.4 eV per atom on average, and a compound carries its elements' errors in proportion.", "The states at the Fermi level are averaged over about 0.1 eV.", "A label such as Y1 counts that element's sites, in the structure's order.", "The formation energy is relative to hcp Y (ferromagnetic in r²SCAN, unlike the real metal; the moments lower that metal by about 40 meV per Y atom), ferromagnetic fcc Ni and diamond Ge.", "Our list of phases has no other structure of this formula, so none was compared."], "values": {"formation_energy_eV_per_atom": -0.772, "energy_above_hull_meV_per_atom": 8, "cohesive_energy_eV_per_atom": 5.0, "band_gap_eV": 0.0, "states_at_fermi_level_per_eV_per_atom": 0.62, "unenhanced_sommerfeld_coefficient_mJ_per_K2_per_mol_of_atoms": 1.45, "density_g_per_cm3": 6.89, "volume_Å3_per_atom": 17.36, "magnetic_order": "none", "dimensions_of_bonding": 3, "is_polar": false, "nearest_neighbours_Å": {"Ni–Ge": 2.3, "Y–Ge": 3.01, "Y–Ni": 3.04}, "neighbours": {"Y1": "4 Ni at 3.04 Å and 8 Ge at 3.11 Å", "Y2": "6 Ge (2 at 3.01 and 4 at 3.06 Å) and 8 Ni (2 at 3.09, 4 at 3.10 and 2 at 3.12 Å) [1 more Ge at 3.62 Å]", "Ni1": "4 Ge (2 at 2.35 and 2 at 2.40 Å), 4 Ni at 2.85 Å and 4 Y (2 at 3.09 and 2 at 3.12 Å)", "Ni2": "3 Ge (2 at 2.30 and 1 at 2.32 Å) and 6 Y (2 at 3.04 and 4 at 3.10 Å)", "Ge1": "2 Ni at 2.30 Å, 1 Ge at 2.50 Å and 6 Y (2 at 3.01 and 4 at 3.11 Å)", "Ge2": "5 Ni (1 at 2.32, 2 at 2.35 and 2 at 2.40 Å) and 4 Y at 3.06 Å [1 more Y at 3.62 Å]"}, "shortest_distances_of_other_pairs_Å": {"Y–Y": 3.98}, "lowest_mixture_of_other_formulas": [{"formula": "YNiGe", "space_group": "Pnma", "share_of_atoms": 0.545, "formation_energy_eV_per_atom": -0.831, "structure_is_from": "the Materials Project"}, {"formula": "YNi2Ge2", "space_group": "I4/mmm", "share_of_atoms": 0.455, "formation_energy_eV_per_atom": -0.717, "structure_is_from": "the Materials Project"}], "energy_above_that_mixture_meV_per_atom": 8}, "structure": {"cell": {"a": 3.982, "b": 4.083, "c": 23.499}, "sites": [["Y", "2a", 0, 0, 0], ["Y", "4j", 0.5, 0, 0.3506], ["Ni", "4i", 0, 0, 0.2498], ["Ni", "4j", 0.5, 0, 0.0979], ["Ge", "4i", 0, 0, 0.4468], ["Ge", "4j", 0.5, 0, 0.1967]], "relaxed_in": "r²SCAN", "before_relaxation": {"source": "a guess, made by putting other elements into another crystal's structure, and relaxing or resizing it with learned potentials", "space_group": "Immm", "cell": {"a": 3.919, "b": 4.069, "c": 23.791}, "sites": [["Y", "2a", 0, 0, 0], ["Y", "4j", 0.5, 0, 0.3519], ["Ni", "4i", 0, 0, 0.2504], ["Ni", "4j", 0.5, 0, 0.0978], ["Ge", "4i", 0, 0, 0.4473], ["Ge", "4j", 0.5, 0, 0.1959]]}}, "notes_on_the_results": {"notes": ["The relaxed crystal is itself among the listed phases, one built by analogy with a form of Pr₃Ni₄Ge₄.", "No lower state came from starting with parallel or opposed spins. The first, coarse run had moments, which died in the relaxation."]}, "run_times": {"relaxation_and_ground_state": ["The learned potential PET-OMat, first guess at the structure, which DFT may not use (11 atoms): 10 s on 4 vCPUs (Intel Xeon).", "r²SCAN single point, 6 runs (11 atoms): from 18 s (200 k-points, light settings) to 45 s (200 k-points, spin-polarised, light settings) on 4 vCPUs (AMD EPYC), summing to 3.0 min.", "r²SCAN single point, 5 runs: from 20 s (11 atoms, 560 k-points) to 29 s (22 atoms, 100 k-points, spin-polarised, light settings) on 16 vCPUs, summing to 1.9 min.", "r²SCAN relaxation, 2 runs (11 atoms, 200 k-points, spin-polarised, 6 steps): 21 to 25 s each on 16 vCPUs (AMD EPYC).", "r²SCAN single point with band energies (11 atoms, 240 k-points, bands at 206 k-points): 15 s on 16 vCPUs (AMD EPYC).", "Together these used 60 vCPU-minutes."]}}